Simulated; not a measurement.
{"formula": "Ba4InNb3O12", "space_group": "Im-3m", "property": "phonon spectrum", "method": {"name": "harmonic phonons by finite displacements in r²SCAN", "program": "Our DFT code for the forces and phonopy 4.13 for the interpolation, with our own scripts for the force constants and sums", "known_error": "In our tests of r²SCAN, 11 of 136 crystals with a measured structure had an imaginary mode, and in 7 crystals whose lowest mode was at 20i to 73i cm⁻¹, VASP's lay within 9 cm⁻¹ of it."}, "notes": ["The force constants are from frozen waves at 3 distinct wavevectors, on a superlattice that is at least 14 Å across.", "The electrons are smeared by 0.15 eV, which weakens any anomaly that comes from the Fermi surface.", "The zone's boundary is listed only where a wave doubles the cell.", "The k-points can move a metal's low modes far: in our tests a denser mesh raised one by half in one metal, and made a large imaginary one real in another.", "The spectrum is that of this magnetic state, and weak moments that the real metal lacks could hide an instability.", "The dispersion's lines are in the reciprocal axes of the conventional cell, and run from Γ up to the wave that doubles the primitive cell. A point with * is interpolated, which is least sure for the lowest branches, and can make a real mode imaginary. A mode with * that lies below the lowest calculated one may be the interpolation's own error.", "A negative frequency is an imaginary one.", "The remaining notes are on the crystal's structure and ground state.", "Without a U, r²SCAN can turn an insulating oxide or halide with moments into a metal.", "r²SCAN can give a metal moments that are too large, or that the real one lacks, and can choose the wrong order."], "caution": "Some of these results are doubtful; see the notes after them.", "values": {"has_imaginary_modes": true, "most_imaginary_frequency_cm-1": -179, "most_imaginary_at": "N", "highest_frequency_cm-1": 766, "optical_frequencies_at_gamma_cm-1": [85, 89, 89, 93, 93, 93, 98, 98, 98, 126, 126, 126, 134, 134, 134, 153, 153, 153, 215, 215, 215, 221, 221, 221, 249, 249, 249, 265, 265, 265, 266, 266, 266, 289, 289, 321, 321, 321, 371, 371, 371, 380, 380, 380, 412, 412, 412, 463, 463, 463, 529, 562, 562, 577, 577, 577, 766], "frequencies_at_zone_boundary_cm-1": {"N": [-179, -165, 77, 78, 79, 79, 90, 92, 99, 100, 101, 105, 105, 107, 133, 139, 164, 165, 171, 172, 175, 177, 180, 182, 183, 197, 208, 215, 233, 234, 235, 245, 248, 250, 265, 285, 286, 292, 325, 330, 333, 348, 358, 364, 366, 375, 388, 408, 420, 440, 466, 475, 497, 514, 521, 527, 580, 613, 614, 754], "H": [-157, 88, 88, 88, 89, 89, 89, 109, 109, 109, 112, 112, 112, 121, 121, 123, 123, 123, 132, 132, 132, 186, 223, 223, 223, 229, 229, 229, 248, 248, 248, 258, 258, 258, 299, 299, 299, 301, 301, 301, 327, 327, 327, 383, 383, 383, 450, 450, 450, 466, 466, 466, 497, 497, 544, 544, 586, 586, 586, 744]}, "dispersion_cm-1": {"(ζ, 0, 0)": {"ζ = 0": [0, 0, 0, 85, 89, 89, 93, 93, 93, 98, 98, 98, 126, 126, 126, 134, 134, 134, 153, 153, 153, 215, 215, 215, 221, 221, 221, 249, 249, 249, 265, 265, 265, 266, 266, 266, 289, 289, 321, 321, 321, 371, 371, 371, 380, 380, 380, 412, 412, 412, 463, 463, 463, 529, 562, 562, 577, 577, 577, 766], "ζ = 1/2*": [-173, 63, 63, 87, 89, 92, 92, 98, 101, 103, 103, 104, 112, 122, 127, 127, 143, 143, 156, 170, 170, 178, 182, 182, 196, 198, 221, 221, 223, 245, 245, 256, 261, 261, 279, 279, 306, 312, 312, 315, 319, 352, 352, 376, 376, 394, 395, 412, 432, 432, 466, 466, 501, 517, 522, 543, 581, 581, 620, 753], "ζ = 2/3*": [-186, 77, 77, 87, 89, 90, 90, 106, 107, 107, 108, 109, 115, 126, 126, 132, 136, 136, 144, 144, 166, 169, 187, 202, 202, 202, 224, 224, 245, 245, 245, 252, 261, 261, 284, 284, 301, 309, 309, 315, 320, 340, 340, 380, 380, 388, 416, 431, 441, 441, 466, 466, 505, 516, 521, 540, 583, 583, 613, 748], "ζ = 1": [-157, 88, 88, 88, 89, 89, 89, 109, 109, 109, 112, 112, 112, 121, 121, 123, 123, 123, 132, 132, 132, 186, 223, 223, 223, 229, 229, 229, 248, 248, 248, 258, 258, 258, 299, 299, 299, 301, 301, 301, 327, 327, 327, 383, 383, 383, 450, 450, 450, 466, 466, 466, 497, 497, 544, 544, 586, 586, 586, 744]}, "(ζ, ζ, 0)": {"ζ = 0": [0, 0, 0, 85, 89, 89, 93, 93, 93, 98, 98, 98, 126, 126, 126, 134, 134, 134, 153, 153, 153, 215, 215, 215, 221, 221, 221, 249, 249, 249, 265, 265, 265, 266, 266, 266, 289, 289, 321, 321, 321, 371, 371, 371, 380, 380, 380, 412, 412, 412, 463, 463, 463, 529, 562, 562, 577, 577, 577, 766], "ζ = 1/4*": [-57, 47, 67, 76, 81, 86, 90, 90, 90, 96, 98, 99, 102, 103, 128, 141, 141, 144, 146, 152, 157, 174, 179, 204, 207, 208, 211, 225, 227, 243, 246, 251, 261, 262, 266, 274, 304, 307, 316, 321, 322, 365, 369, 369, 371, 376, 386, 410, 417, 426, 464, 467, 491, 521, 525, 540, 579, 600, 605, 759], "ζ = 1/2": [-179, -165, 77, 78, 79, 79, 90, 92, 99, 100, 101, 105, 105, 107, 133, 139, 164, 165, 171, 172, 175, 177, 180, 182, 183, 197, 208, 215, 233, 234, 235, 245, 248, 250, 265, 285, 286, 292, 325, 330, 333, 348, 358, 364, 366, 375, 388, 408, 420, 440, 466, 475, 497, 514, 521, 527, 580, 613, 614, 754]}, "(ζ, ζ, ζ)": {"ζ = 0": [0, 0, 0, 85, 89, 89, 93, 93, 93, 98, 98, 98, 126, 126, 126, 134, 134, 134, 153, 153, 153, 215, 215, 215, 221, 221, 221, 249, 249, 249, 265, 265, 265, 266, 266, 266, 289, 289, 321, 321, 321, 371, 371, 371, 380, 380, 380, 412, 412, 412, 463, 463, 463, 529, 562, 562, 577, 577, 577, 766], "ζ = 1/2*": [-149, -149, -149, 87, 87, 87, 89, 89, 89, 91, 91, 94, 99, 99, 99, 166, 166, 166, 168, 168, 168, 175, 175, 188, 188, 188, 204, 204, 204, 226, 243, 254, 254, 254, 259, 259, 259, 313, 313, 342, 342, 342, 349, 349, 349, 369, 369, 429, 429, 429, 433, 499, 499, 515, 515, 515, 607, 607, 607, 759], "ζ = 2/3*": [-214, 79, 79, 82, 84, 84, 88, 96, 97, 97, 102, 102, 104, 104, 106, 151, 156, 156, 162, 162, 162, 175, 176, 176, 192, 198, 198, 209, 209, 232, 244, 251, 251, 262, 269, 269, 270, 312, 312, 335, 338, 338, 341, 364, 364, 382, 382, 410, 437, 437, 440, 500, 506, 506, 517, 517, 604, 604, 604, 755], "ζ = 1": [-157, 88, 88, 88, 89, 89, 89, 109, 109, 109, 112, 112, 112, 121, 121, 123, 123, 123, 132, 132, 132, 186, 223, 223, 223, 229, 229, 229, 248, 248, 248, 258, 258, 258, 299, 299, 299, 301, 301, 301, 327, 327, 327, 383, 383, 383, 450, 450, 450, 466, 466, 466, 497, 497, 544, 544, 586, 586, 586, 744]}}, "density_of_states": {"bin_width_cm-1": 40, "percent_of_modes": [0, 3, 17, 9, 10, 8, 10, 6, 6, 7, 5, 3, 5, 3, 2, 3, 0, 0, 2, 0], "percent_imaginary": 2.3}, "mean_frequency_cm-1": null, "zero_point_energy_meV_per_atom": null, "vibrational_entropy_J_per_K_mol_atoms": null, "isochoric_heat_capacity_J_per_K_mol_atoms": null}, "structure": {"cell": {"a": 8.266}, "sites": [["Ba", "8c", 0.25, 0.25, 0.25], ["In", "2a", 0, 0, 0], ["Nb", "6b", 0, 0.5, 0.5], ["O", "12d", 0.25, 0, 0.5], ["O", "12e", 0.2597, 0, 0]], "relaxed_in": "r²SCAN", "starting_structure": "a calculated one from the Alexandria database"}, "ground_state": {"method": "r²SCAN", "program": "our DFT code", "energy_above_hull_meV_per_atom": 67, "magnetic_order": "ferromagnetic"}, "notes_on_the_results": {"notes": ["The imaginary modes weren't calculated again with more k-points, although too few can make one where the bands are steep.", "There are imaginary modes at 2 of the 3 wavevectors that were calculated. The lowest calculated mode is 179i cm⁻¹ at N. It has 86% of its kinetic energy on O and 12% on Nb, and moves the atoms mostly across the wavevector. O moves furthest. So in r²SCAN the crystal would distort at 0 K, but that functional can invent such a mode in a magnetic metal. In our test it gave a stable ferromagnet (hcp Co) a mode of about 250i cm⁻¹ in two codes, where PBEsol has a real one at 266 cm⁻¹.", "The sums over the modes don't count as values, since they need every mode to be real. With every imaginary mode, which is 2.3% of all, taken as a real one of the same size, the sums over the zone give a mean frequency of 274 cm⁻¹, a zero-point energy of 50.9 meV per atom, and at 298 K an entropy of 24.9 and a heat capacity of 21.0 J/(K·mol of atoms). The lowest gap in the spectrum runs from 562 to 577 cm⁻¹.", "It's calculated as a metal, without LO–TO splitting, so if the real crystal has a gap, the top of each band of modes may be too low.", "The forces are those of its calculated ferromagnetic order at 0 K.", "The remaining notes are on the crystal's structure and ground state.", "The Nb ions lie on a symmetry axis and, by a rough count from the net moment, may have their d level partly filled, and no run started from a Jahn–Teller distortion that alternates from ion to ion. So r²SCAN could have missed a gap that needs such a distortion, or an order of the orbitals or charges.", "The ground state's Fermi level lies about 0.6 eV above a gap of about 2.9 eV, with 2 electrons between them for every 20 atoms."]}, "run_times": {"this_property": ["Our DFT code, r²SCAN single point (20 atoms, 6×6×6 k-mesh, spin-polarised): 25 s on 4 vCPUs (AMD EPYC).", "Our DFT code, r²SCAN single point, 19 runs (spin-polarised): from 51 s (20 atoms, 6×6×6 k-mesh) to 3.1 min (40 atoms, 108 k-points) on 16 vCPUs (AMD EPYC), summing to 38 min.", "phonopy, phonon spectrum and thermal properties from given force constants (20 atoms): 2 s on 4 vCPUs (AMD EPYC).", "phonopy, phonon density of states from given force constants (20 atoms): 2 s on 4 vCPUs (AMD EPYC).", "phonopy, phonon dispersion from given force constants (20 atoms): 1 s on 4 vCPUs (AMD EPYC).", "Together these used 10 vCPU-hours."]}}